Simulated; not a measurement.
{"formula": "Ti4N3", "space_group": "Cmmm", "property": "surface energy and work function", "of": {"face": "(1 1 0)", "terminations": ["N, with 2 Ti at 1.25 Å beneath it as cut", "2 Ti, with 2 N at 1.18 Å beneath it as cut"]}, "method": {"name": "r²SCAN on a slab", "program": "dft", "known_error": "In our r²SCAN tests, work functions were 0.2 eV too low on average and up to 0.7 (37 faces of 16 crystals), and five elements' mean surface energies within 21% of measurement; compounds' are untested."}, "notes": ["The surface stress is rough: in our test on one face of a metal, it went from 0.8 to 1.9 N/m with the mesh and the thickness.", "The cut breaks 38.8 Ti–Ti (2.98 to 3.11 Å) and 19.4 Ti–N (2.10 to 2.11 Å) bonds per nm², for the two new faces together.", "The slab's two sides differ, so its energy and stress are their means, and any pair of numbers is in the order of the terminations.", "The slab is bare and stoichiometric. A learned potential (PET-OMat) chose its cut and starting positions, from which r²SCAN relaxed it, with its middle held. A reconstruction may have been missed, and no other thickness was tried."], "values": {"mean_surface_energy_J_per_m2": 2.92, "work_function_eV": [5.26, 4.82], "mean_tensile_surface_stress_averaged_over_directions_N_per_m": 0.7, "outer_atoms_move_out_from_slab_middle_A": [{"N": -0.2}, {"Ti": -0.04}]}, "structure": {"cell": {"a": 5.959, "b": 8.399, "c": 2.999}, "sites": [["Ti", "4g", 0.2607, 0, 0], ["Ti", "4j", 0, 0.2551, 0.5], ["N", "2c", 0.5, 0, 0.5], ["N", "4e", 0.25, 0.25, 0]], "relaxed_in": "r²SCAN", "starting_structure": "a calculated one from the Alexandria database", "slab": {"atoms": 21, "thickness_A": 14.6, "surface_cell": {"a": 3.0, "b": 5.15, "gamma": 90.0}}}, "ground_state": {"method": "r²SCAN", "program": "dft", "energy_above_hull_meV_per_atom": 14, "magnetic_order": "none"}, "notes_on_the_results": {"notes": ["Another cut of this face gives 2.77 J/m²."]}, "run_times": {"this_property": ["The learned potential PET-OMat, first guess at the structure, which DFT may not use (7 atoms): 7 s on 4 vCPUs (AMD EPYC).", "The learned potential PET-OMat, screening and relaxations of candidate slabs, 3 runs (at most 112 atoms): from 48 s (1 face) to 2.6 min (13 faces) on 16 vCPUs (AMD EPYC), summing to 4.5 min.", "r²SCAN relaxation in a fixed cell, 4 runs (cell with vacuum): from 23 s (21 atoms, 91 k-points, 5 steps) to 48 s (42 atoms, 49 k-points, 6 steps) on 16 vCPUs (AMD EPYC), summing to 2.3 min.", "r²SCAN single point, 8 runs: from 12 s (7 atoms, 2,926 k-points) to 48 s (42 atoms, 110 k-points, cell with vacuum) on 16 vCPUs (AMD EPYC), summing to 3.8 min.", "Together these used 2.8 vCPU-hours.", "These runs were for 4 cuts of its faces together."]}}